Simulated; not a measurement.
{"formula": "CaMg2As2", "space_group": "P-3m1", "property": "point defect", "of": {"defect": "Co on Mg's site"}, "method": {"name": "r²SCAN supercell at one k-point, searched from several starting structures in PBEsol, corrected for its size, and set against HSE06's band edges", "program": "VASP 6.6.1, with our DFT code for the band edges and the permittivity, and pydefect 0.10.1 for the correction", "known_error": "Twenty-nine levels of Ti to Cu, nearly all in tetrahedral semiconductors, were 0.2 eV from measured ones on average, but both in gaps of over 3.5 eV were 0.8 too high; formation energies were 0.5 eV off for Schottky and Frenkel pairs, nearly all in halides, and a like calculation of neutral oxygen vacancies was 0.8 eV off."}, "notes": ["Charges from +3 to −3 were calculated, in a supercell of 50 atoms whose images lie 10.4 Å apart. There, at one mean-value k-point, away from Γ, VASP relaxed 38 defect structures with PBEsol, and then, with r²SCAN, the best at each charge that the defect held. A relaxation stops, often at its first step in the second functional, once it is predicted to gain under 4 meV more in the first or 8 meV in the second, and that gain is counted. One that runs out of steps may have up to 50 meV left. The size correction (after Kumagai and Oba) uses a static permittivity of 13.2 to 15.6 by axis.", "Where Co has a partly filled d or f shell, its levels are less sure, since r²SCAN misplaces such a shell.", "The remaining notes are on the crystal's structure and ground state.", "The gap in r²SCAN is typically 20 to 30% too narrow, by our tests."], "caution": "Some of these results are doubtful; see the notes after them.", "structure": {"cell": {"a": 4.347, "c": 7.117}, "sites": [["Ca", "1a", 0, 0, 0], ["Mg", "2d", "1/3", "2/3", 0.3662], ["As", "2d", "1/3", "2/3", 0.7492]], "relaxed_in": "r²SCAN", "starting_structure": "a measured one from the Crystallography Open Database"}, "values": {"host_band_gap_eV": 1.91, "stable_charges": [0, -1], "transition_levels": [{"charges": "0/-1", "above_valence_band_eV": 1.17, "below_conduction_band_eV": 0.74}], "formation_energy_with_fermi_level_at_valence_band_top_eV": {"+2": 1.22, "+1": 0.79, "0": 0.64, "-1": 1.8, "-2": 4.19}, "formation_energy_with_fermi_level_in_mid_gap_eV": 0.64, "growth_for_these_energies": {"favours_the_defect": "most", "chemical_potentials_from_elements_at_0_K_eV": {"Co": 0.0, "Mg": -1.35}, "in_equilibrium_with": ["elemental Co", "solid CaAs from the Materials Project", "solid CoAs₂ from the Materials Project"]}, "unpaired_electrons": {"0": 3, "-1": 2}, "capture_of_a_carrier": {"charge_before": -1, "captures": "hole", "zero_phonon_line_eV": 1.17, "relaxation_energy_eV": 0.24, "mean_phonon_energy_meV": 27, "huang_rhys_factor": 9.0, "classical_barrier_to_nonradiative_capture_eV": 0.88, "emission_peak_if_radiative_eV": 0.93, "emission_width_at_300_K_eV": 0.28}}, "ground_state": {"method": "r²SCAN", "program": "our DFT code", "energy_above_hull_meV_per_atom": 0, "magnetic_order": "none"}, "notes_on_the_results": {"notes": ["Aligned by the mean electrostatic potential, HSE06's valence-band top lies 0.21 eV below r²SCAN's, and its conduction-band bottom 0.04 eV above r²SCAN's, whose gap is 1.66 eV with the supercell's settings. Unless it is said below, a deep level stays put while those edges move, so its depth changes by that edge's shift.", "No positive state was found to be stable in the gap (though the crossing (+1/0) lies only 0.15 eV inside the valence band).", "At a charge of 0, with three unpaired electrons and 91% of the atoms' spin on one Co, it has 4 As at 2.54 to 2.59 Å and 3 Mg at 3.07 Å, where Mg had 4 As at 2.64 to 2.73 Å and 3 Mg at 3.15 Å. At a charge of −1, with two unpaired electrons and 98% of the atoms' spin on one Co, it has 4 As at 2.59 to 2.64 Å and 3 Mg at 3.02 Å, where Mg had 4 As at 2.64 to 2.73 Å and 3 Mg at 3.15 Å.", "At a charge of −1 the defect can capture a hole from the valence-band top, which frees 1.17 eV. The atoms then move, by 1.6 amu^½ Å in mass-weighted distance, and give 0.24 eV to phonons, so the emission peaks at 0.93 eV. Of that relaxation, 0.11 eV is the correction for the cell's size, mostly for the ions' polarisation beyond it. The motion and its forces are only those within the cell. By the forces that set off that motion, the phonons' mean energy is 27 meV, and so the Huang–Rhys factor is 9.0. That makes the band 0.19 eV wide at half its height in the cold, and 0.28 eV at 300 K. The two states' parabolas cross 0.88 eV up, which is the classical barrier to capture without light. Any error in HSE06's gap passes into these energies. Stiff modes rule the phonons' mean energy, so the Huang–Rhys factor is a lower bound. This isn't the light of a transition within Co's own d or f shells, which wasn't calculated. In our tests in GaN, this method's emission peaks were 0.15 to 0.9 eV too low.", "With the Fermi level at the valence-band top, the formation energy is 1.92 eV at a charge of +3 and 7.08 eV at −3. By these runs those charges are never stable, and in a larger cell the defect may not keep them.", "With the Fermi level less than 0.10 eV below the conduction-band bottom its energy is below zero, so it would form until it had pushed the Fermi level back.", "At a charge of +2, where it isn't stable, the last carriers may be the band's own, which only so small a cell holds near the defect. Only the nearest neighbours are listed, so longer bonds may be left out."]}, "run_times": {"this_property": ["Our DFT code, r²SCAN single point (5 atoms, 108 k-points): 4 s on 4 vCPUs (AMD EPYC).", "Our DFT code, HSE06 single point with band energies (5 atoms, 108 k-points, bands at 2 k-points): 23 s on 16 vCPUs (AMD EPYC).", "Our DFT code, r²SCAN single point with band energies (5 atoms, 196 k-points, bands at 4 k-points): 5 s on 4 vCPUs (AMD EPYC).", "Our DFT code, r²SCAN DFPT Γ-point phonons, permittivity and Born charges with their ground state (5 atoms, 144 k-points, 405-point k-mesh for the density and further k-points of its own for the field's response): 19 s on 16 vCPUs (AMD EPYC).", "pydefect, finite-size charge corrections, 45 runs: 2 to 3 s each on 4 vCPUs (AMD EPYC), summing to 99 s.", "Its runs, timed or not, include those on the perfect crystal, and any on an element, but not those behind its hull of competing phases."]}}